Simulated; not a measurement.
{"formula": "HfZrRh2", "space_group": "Amm2", "property": "relaxed structure and formation energy", "method": {"name": "r²SCAN", "program": "dft", "known_error": "On alloys and other crystals with few anions or none in our tests, it missed measured formation enthalpies by 0.05 eV per atom and volumes by 1.5% on average. Its competing phases and elements may have used any of our builds. Put on one zero, their energies agreed within 0.13 meV per atom in nine of ten, but about one magnetic run in fifty ended in another state."}, "notes": ["A learned potential took the relaxation's first steps, and DFT finished it. No distortion of lower symmetry was looked for, except any that an order of spins or orbitals brings, so the crystal may be unstable against one.", "The values with spin–orbit coupling rest on a further run, with no atom moved. All the others leave it out.", "The hull is built from a list of measured and predicted phases of these elements, in the same method. Most of those were relaxed by a learned potential and then loosely by DFT, which in a few left the potential's cell as it was.", "In our tests the cohesive energies of 22 transition metals missed by 0.4 eV per atom on average, and a compound carries its elements' errors in proportion.", "The states at the Fermi level are averaged over about 0.1 eV.", "A label such as Rh1 counts that element's sites, in the structure's order.", "The formation energy is relative to hcp Hf, ω-Zr (lower in r²SCAN than its usual form) and fcc Rh."], "values": {"formation_energy_eV_per_atom": -0.875, "energy_above_hull_meV_per_atom": 54, "cohesive_energy_eV_per_atom": 6.61, "band_gap_eV": 0.0, "states_at_fermi_level_per_eV_per_atom": 0.62, "unenhanced_sommerfeld_coefficient_mJ_per_K2_per_mol_of_atoms": 1.46, "density_g_per_cm3": 11.11, "volume_Å3_per_atom": 17.77, "magnetic_order": "none", "formation_energy_with_spin_orbit_eV_per_atom": -0.876, "band_gap_with_spin_orbit_eV": 0.0, "states_at_fermi_level_with_spin_orbit_per_eV_per_atom": 0.62, "dimensions_of_bonding": 3, "is_polar": true, "nearest_neighbours_Å": {"Zr–Rh": 2.65, "Hf–Rh": 2.68}, "neighbours": {"Hf": "7 Rh (1 at 2.68, 4 at 2.78 and 2 at 2.82 Å), 2 Hf at 3.18 Å and 6 Zr (4 at 3.51 and 2 at 3.60 Å)", "Zr": "7 Rh (1 at 2.65, 4 at 2.78 and 2 at 2.84 Å), 2 Zr at 3.18 Å and 6 Hf (4 at 3.51 and 2 at 3.60 Å)", "Rh1": "3 Hf (1 at 2.68 and 2 at 2.82 Å), 4 Zr at 2.78 Å and 4 Rh (2 at 2.91 and 2 at 3.18 Å)", "Rh2": "3 Zr (1 at 2.65 and 2 at 2.84 Å), 4 Hf at 2.78 Å and 4 Rh (2 at 2.91 and 2 at 3.18 Å)"}, "lowest_mixture_of_other_formulas": [{"formula": "HfZr2Rh3", "space_group": "Immm", "share_of_atoms": 0.75, "formation_energy_eV_per_atom": -0.914, "structure_is_from": "Alexandria"}, {"formula": "HfRh", "space_group": "Cmcm", "share_of_atoms": 0.25, "formation_energy_eV_per_atom": -0.946, "structure_is_by_analogy": true}], "energy_above_that_mixture_meV_per_atom": 47}, "structure": {"cell": {"a": 4.462, "b": 3.177, "c": 10.025}, "sites": [["Hf", "2a", 0, 0, 0], ["Zr", "2b", 0.5, 0, 0.2815], ["Rh", "2a", 0, 0, 0.7324], ["Rh", "2b", 0.5, 0, 0.5463]], "relaxed_in": "r²SCAN", "before_relaxation": {"source": "a calculated one from the Open Quantum Materials Database", "space_group": "Amm2", "cell": {"a": 4.46, "b": 3.196, "c": 10.077}, "sites": [["Hf", "2a", 0, 0, 0], ["Zr", "2b", 0.5, 0, 0.2826], ["Rh", "2a", 0, 0, 0.7328], ["Rh", "2b", 0.5, 0, 0.547]]}}, "notes_on_the_results": {"notes": ["The crystal lies 54 meV per atom above another structure of this formula, one from OQMD in space group Cmcm. That structure has a formation energy of −0.929 eV per atom and 17.8 Å³ per atom, and is listed with 8 atoms in its primitive cell. On its own mesh of k-points, that structure's gap is zero in r²SCAN.", "No lower state came from starting with parallel or opposed spins."]}, "run_times": {"relaxation_and_ground_state": ["The learned potential PET-MAD, first guess at the structure, which DFT may not use (4 atoms): 11 s on 4 vCPUs (AMD EPYC).", "r²SCAN single point, 10 runs: from 12 s (4 atoms, 540 k-points, light settings) to 41 s (8 atoms, 240 k-points, spin-polarised, light settings) on 4 vCPUs, summing to 3.6 min.", "r²SCAN single point (8 atoms, 270 k-points, spin-polarised, light settings): 14 s on 16 vCPUs (AMD EPYC).", "r²SCAN relaxation (4 atoms, 540 k-points, 6 steps): 24 s on 4 vCPUs (AMD EPYC).", "r²SCAN relaxation (4 atoms, 3,000 k-points, 6 steps): 26 s on 16 vCPUs (AMD EPYC).", "r²SCAN single point with band energies (4 atoms, 576 k-points, bands at 490 k-points): 38 s on 4 vCPUs (AMD EPYC).", "r²SCAN single point with density of states (4 atoms, 1,944 k-points): 36 s on 4 vCPUs (AMD EPYC).", "r²SCAN+SOC single point with density of states (4 atoms, 1,944 k-points): 26 s on 16 vCPUs (AMD EPYC).", "Together these used 39 vCPU-minutes."]}}